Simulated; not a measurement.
{"series": "Knocking Mo, kicked with any ligands of its own, off bare Mo(100), along the normal, after a modification (added F)", "what_changes": "the coverage, and with it the site", "about": "These values are gathered from the members' own records, and the series may have further members that aren't given here. A pair of members is compared in the methods that have both. The methods disagree on it if two put it in opposite orders, each by more than any stated margin, and it's otherwise too close to tell if one is within that margin. Signs are counted likewise. A percentage is null where the mean size is within the margin. Agreement between methods doesn't show that they're right.", "quantities": [{"quantity": "the least kick that takes it off, in eV", "methods_and_checks": ["Molecular dynamics in r²SCAN in VASP, on few k-points, with each threshold found to within 3%. Where surfaces are compared, each has one site, chosen for its few bonds to the host, and beside a foreign atom if any is. It needn't be the easiest site. A group's atoms all get the same velocity, and the threshold for a recoil of just one of them could be quite different. A sample was searched again in other functionals. Three thresholds in r²SCAN were checked against electron-beam damage. A threshold's largest part is the energy to free an atom, which was checked by 24 elements' cohesive energies, without zero-point or spin–orbit terms. In r²SCAN those are a mean of 0.36 eV (6%) off, and the differences between elements 0.51 eV (25%), of which 94% have the right sign. The three thresholds meet the marks that were set beforehand, but those differences miss theirs, of 20%, so a comparison between elemental solids is rough."], "members": [{"member": "none: Mo from atom 48, with 9 bonds to Mo", "r²SCAN": 6.59}, {"member": "2 in the cell, or 2.5 per nm²: Mo from atom 55, with 10 bonds to F and Mo", "note": "It probably has to squeeze past another atom.", "r²SCAN": 7.1}, {"member": "4 in the cell, or 5.1 per nm²: Mo from atom 24, with 10 bonds to F and Mo", "note": "It probably has to squeeze past another atom. Its own record lists doubts.", "r²SCAN": 6.91}, {"member": "8 in the cell, or 10.1 per nm²: Mo from atom 32, with 11 bonds to F and Mo", "note": "It probably has to squeeze past another atom.", "r²SCAN": 9.36}]}, {"quantity": "the frozen removal energy, in eV", "methods_and_checks": ["In VASP, on few k-points. The energy to take the kicked atoms far away with every atom frozen, theirs and the slab's, as single points on the r²SCAN structure. The slab and the free atoms are each neutral, and each the lowest that a few starting spins led to. The other methods start from r²SCAN's electronic states, and only rVV10 has long-range dispersion. Nothing relaxes, so it's more than a desorption energy. It can't be measured."], "members": [{"member": "none: Mo from atom 48, with 9 bonds to Mo", "r²SCAN": 6.38, "r²SCAN+rVV10": 6.76, "PBEsol": 7.97, "RPBE": 6.24}, {"member": "2 in the cell, or 2.5 per nm²: Mo from atom 55, with 10 bonds to F and Mo", "r²SCAN": 7.15, "r²SCAN+rVV10": 7.55, "PBEsol": 8.71, "RPBE": 6.78}, {"member": "4 in the cell, or 5.1 per nm²: Mo from atom 24, with 10 bonds to F and Mo", "note": "Its own record lists doubts.", "r²SCAN": 6.8, "r²SCAN+rVV10": 7.2, "PBEsol": 8.42, "RPBE": 6.48}, {"member": "8 in the cell, or 10.1 per nm²: Mo from atom 32, with 11 bonds to F and Mo", "r²SCAN": 8.07, "r²SCAN+rVV10": 8.49, "PBEsol": 9.64, "RPBE": 7.5}], "agreement": {"margin": 0.1, "all methods": {"on_each_member's_sign": {"agree": 4, "disagree": 0}, "on_each_pair's_order": {"agree": 6, "disagree": 0}}, "r²SCAN+rVV10 against r²SCAN": {"on_each_member's_sign": {"agree": 4, "disagree": 0}, "on_each_pair's_order": {"agree": 6, "disagree": 0}, "mean_difference": 0.4, "mean_absolute_difference_as_percent_of_the_mean_size": 5.6, "mean_absolute_difference_in_changes_between_members_as_percent_of_their_mean_size": 2.2}, "PBEsol against r²SCAN": {"on_each_member's_sign": {"agree": 4, "disagree": 0}, "on_each_pair's_order": {"agree": 6, "disagree": 0}, "mean_difference": 1.59, "mean_absolute_difference_as_percent_of_the_mean_size": 22.3, "mean_absolute_difference_in_changes_between_members_as_percent_of_their_mean_size": 3.7}, "RPBE against r²SCAN": {"on_each_member's_sign": {"agree": 4, "disagree": 0}, "on_each_pair's_order": {"agree": 6, "disagree": 0}, "mean_difference": -0.35, "mean_absolute_difference_as_percent_of_the_mean_size": 4.9, "mean_absolute_difference_in_changes_between_members_as_percent_of_their_mean_size": 24.7}}}]}